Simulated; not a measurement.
{"formula": "NaTlCd2O4", "space_group": "I4/mmm", "property": "orbital make-up of the electronic states", "method": {"name": "r²SCAN, with Löwdin's projections of the states", "program": "our DFT code", "known_error": "In our tests on 61 crystals, our DFT code and VASP agreed within 0.05 eV on a centre and 1 point on a share nine times in ten, but another choice of orbitals often changes a share by 10 to 60% of itself, and typically moves a centre by 0.1 eV, or by 0.3 for an early metal's d and 0.7 for a metal's p."}, "notes": ["Our DFT code projects the states on free atoms' orbitals, made orthogonal by Löwdin's method, and our own script averages over energy, so counts and shares are approximate.", "A shell's centre is the mean energy of the middle 80% of its filled states, over all its element's atoms, and its marks are the means around their 10% and 90% points. Its count includes its share of the bonds, so a formally empty shell has one too.", "What a shell has below the lowest energy that is counted, as in the 2s bands of N, O and F, is left out, so its count can be short.", "In our tests against measurement (in arXiv:1505.05245 and arXiv:2007.11150), r²SCAN put the d states of Zn and Cd 1.6 to 3.2 eV too high.", "Energies are from the valence-band top, and states are counted down to −12 eV, or −17 for Tl 6s and Cd 4d. A shell may have gaps between its marks, so its centre is a mean and needn't be a level. Weight in a distant band can pull a mark far out, and the centre too.", "The shares of the highest filled and the lowest empty state are means over any states that are degenerate with them. Those within 0.3 eV can differ, since a flatter band nearby can outweigh that state.", "These states are calculated without spin–orbit coupling, which would split Tl 6p.", "The remaining notes are on the crystal's structure and ground state.", "The gap of an oxide of Zn, Cd, In or tetravalent Sn in r²SCAN is often half the real one."], "caution": "Some of these results are doubtful; see the notes after them.", "structure": {"cell": {"a": 4.733, "c": 9.324}, "sites": [["Na", "2a", 0, 0, 0], ["Tl", "2b", 0, 0, 0.5], ["Cd", "4d", 0, 0.5, 0.25], ["O", "4c", 0, 0.5, 0], ["O", "4e", 0, 0, 0.2635]], "relaxed_in": "r²SCAN", "starting_structure": "a calculated one from the Alexandria database"}, "values": {"filled_shells": {"Tl 6s": {"electrons_per_atom": 0.9, "centre_eV": -5.31, "lower_mark_eV": -7.4, "upper_mark_eV": -4.3}, "Tl 6p": {"electrons_per_atom": 0.8, "centre_eV": -3.08, "lower_mark_eV": -6.0, "upper_mark_eV": -1.5}, "Cd 4d": {"electrons_per_atom": 9.9, "centre_eV": -6.92, "lower_mark_eV": -7.4, "upper_mark_eV": -5.6}, "O 2p": {"electrons_per_atom": 5.2, "centre_eV": -2.12, "lower_mark_eV": -5.3, "upper_mark_eV": -0.7}}, "shares_within_0.3_eV_of_the_valence_band_top_percent": {"O 2p": 86, "Cd 4d": 11, "the rest": 2}, "shares_within_0.3_eV_of_the_conduction_band_bottom_percent": {"O 2p": 29, "Tl 6s": 10, "the rest": 60}, "shares_of_the_highest_filled_state_percent": {"O 2p": 86, "Cd 4d": 13, "the rest": 1}, "shares_of_the_lowest_empty_state_percent": {"O 2p": 21, "Tl 6s": 10, "the rest": 69}}, "ground_state": {"method": "r²SCAN", "program": "our DFT code", "energy_above_hull_meV_per_atom": 17, "magnetic_order": "none"}, "notes_on_the_results": {"notes": ["The rest of the states lies in shells that aren't named, such as most elements' outer s, or in no orbital, as between the atoms. At the conduction-band bottom it is so large that the named shells are a poor description. Most metals' empty p shells aren't projected on, so their neighbours' counts and shares take in part of that weight."]}, "run_times": {"this_property": ["Our DFT code, r²SCAN single point with density of states (8 atoms, 7×7×7 k-mesh, 13×13×13 k-mesh for the density of states): 6 s on 16 vCPUs (Intel Xeon)."]}}